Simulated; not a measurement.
{"formula": "Cu2PtCl6", "space_group": "R-3", "property": "effective masses", "method": {"name": "r²SCAN+rVV10 without spin–orbit coupling or phonons, as the bare bands' conductivity masses, averaged over each edge's carriers at 300 K", "program": "The DFT code and BoltzTraP2 26.3.1"}, "notes": ["A carrier's mass is the harmonic mean over directions.", "The distance to the next band is the least at one k-point, among the states within 0.1 eV of the edge.", "Spin–orbit coupling on its heavy atoms can change the masses markedly.", "Coordinates of k are in the reciprocal axes of the conventional cell.", "The remaining notes are on the crystal's structure and ground state.", "r²SCAN binds monovalent Cu in halides too weakly against divalent Cu and the metal, by 0.3 to 0.5 eV for each Cu atom in our tests against measurement. So it makes the real CuCl, CuBr and CuI unstable, and halides with less Cu too stable.", "r²SCAN+rVV10 puts Cu's and Ag's filled d levels too high, so such a compound's gap is typically 1 to 2 eV too narrow, and can close."], "caution": "Some of these results are doubtful; see the notes after them.", "structure": {"cell": {"a": 6.171, "c": 17.107}, "sites": [["Cu", "6c", 0, 0, 0.2584], ["Pt", "3a", 0, 0, 0], ["Cl", "18f", -0.0169, 0.3024, 0.9199]], "relaxed_in": "r²SCAN+rVV10", "starting_structure": "a calculated one, made by putting other elements into a structure from the Materials Project or the Crystallography Open Database and relaxing it with the learned potential PET-OMat"}, "values": {"electron_mass_mₑ": 2.1, "electron_masses_by_direction_mₑ": {"in the ab plane": 1.9, "along c": 3.0}, "electron_density_of_states_mass_mₑ": 7.3, "effective_density_of_conduction_states_at_300_K_per_cm3": 5e+20, "conduction_bottom_at": "near k = (0.25, 0.22, 0.84)", "distance_to_the_next_conduction_band_eV": 0.11, "hole_mass_mₑ": 7.9, "hole_masses_by_direction_mₑ": {"in the ab plane": 6.0, "along c": 21}, "hole_density_of_states_mass_mₑ": 20, "effective_density_of_valence_states_at_300_K_per_cm3": 2.3e+21, "valence_top_at": "near k = (0.02, 0.07, 0.61)", "distance_to_the_next_valence_band_eV": 0.0}, "ground_state": {"method": "r²SCAN+rVV10", "program": "dft", "energy_above_hull_meV_per_atom": 29, "magnetic_order": "none"}, "notes_on_the_results": {"notes": ["The gap of these bands, 1.00 eV, is well under HSE06's with spin–orbit coupling, 1.95, so their edges may be other states than the real ones, or have other shapes."], "on_the_method": {"known_error": "We have no test on bands as narrow as its holes', whose masses depend strongly on the functional, and whose real carriers often hop as small polarons."}}, "run_times": {"this_property": ["r²SCAN+rVV10 single point with band energies, 2 runs (9 atoms, 4×4×4 k-mesh): 8 s (bands at 2 k-points) and 14 s (bands at 56 k-points) on 4 vCPUs (Intel Xeon).", "r²SCAN+rVV10 single point with band energies, 4 runs (9 atoms, 4×4×4 k-mesh): from 9 s (bands at 256 k-points) to 18 s (bands at 320 k-points) on 16 vCPUs (Intel Xeon), summing to 53 s.", "BoltzTraP2, band interpolation and Boltzmann transport (9 atoms, 7 bands, 550 irreducible k-points): 13 s on 4 vCPUs (AMD EPYC).", "Together these used 16 vCPU-minutes."]}}